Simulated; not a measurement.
{"formula": "Fe6OF11", "space_group": "P1", "property": "spontaneous polarisation and its reversal", "method": {"name": "r²SCAN+U (U = 2.5 eV on Fe), with a search for a non-polar structure from which the Berry phase could be followed, at 0 K", "program": "The DFT code, with our own scripts for that search", "known_error": "The search can miss a real ferroelectric, as in our tests it did NaNO₂, which reverses by turning its groups."}, "notes": ["The remaining notes are on the crystal's structure and ground state.", "In our tests on five chlorides and bromides, the gap in r²SCAN with a U was up to 1.5 eV too narrow. We have tested no fluoride, whose gap may be several eV too narrow.", "r²SCAN+U can choose the wrong magnetic order, or give one to a crystal that really has none."], "values": {"spontaneous_polarisation_μC_per_cm2": null, "switching_barrier_upper_bound_meV_per_atom": null, "polar_well_depth_upper_bound_meV_per_atom": null, "ideal_switching_field_upper_bound_MV_per_cm": null}, "structure": {"cell": {"a": 4.712, "b": 5.72, "c": 8.026, "alpha": 88.95, "beta": 89.67, "gamma": 89.43}, "sites": [["Fe", "1a", 0, 0, 0], ["Fe", "1a", 0.0052, 0.3119, 0.6856], ["Fe", "1a", 0.0273, 0.6422, 0.3323], ["Fe", "1a", 0.5164, 0.1481, 0.3422], ["Fe", "1a", 0.5247, 0.8058, 0.6715], ["Fe", "1a", 0.5325, 0.4645, -0.0001], ["O", "1a", 0.8201, 0.2588, 0.9159], ["F", "1a", 0.2117, 0.3413, 0.4432], ["F", "1a", 0.221, 0.6928, 0.0918], ["F", "1a", 0.2261, 0.9948, 0.7866], ["F", "1a", 0.3059, 0.1727, 0.1116], ["F", "1a", 0.3215, 0.8415, 0.4358], ["F", "1a", 0.325, 0.5063, 0.7673], ["F", "1a", 0.7086, 0.4546, 0.2454], ["F", "1a", 0.7248, 0.1053, 0.5706], ["F", "1a", 0.7358, 0.7721, 0.9057], ["F", "1a", 0.8212, 0.9522, 0.227], ["F", "1a", 0.826, 0.6126, 0.5691]], "relaxed_in": "r²SCAN+U (U = 2.5 eV on Fe)", "starting_structure": "a calculated one from the Alexandria database"}, "ground_state": {"method": "r²SCAN+U", "program": "dft", "energy_above_hull_meV_per_atom": 23, "magnetic_order": "ferrimagnetic"}, "notes_on_the_results": {"notes": ["No polarisation is given. It would be the change from a non-polar structure that lies halfway between the crystal and a copy with its whole polarisation reversed. No such structure was found in the crystal's own cell that the atoms could reach by moving directly, without colliding. A non-polar structure that leads to no such copy may still lie nearby. Each atom is taken straight to a nearby place of its kind in the reversed copy, so routes on which a group turns far, and most on which layers slide, aren't tried. Nor are those in which spins turn over, or electrons hop between atoms."]}}